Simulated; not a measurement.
{"formula": "InGa2Sn2", "space_group": "P4/mbm", "property": "Bader charges", "method": {"name": "r²SCAN, with Bader's analysis of the density", "program": "our DFT code", "known_error": "In our tests on over 100 crystals, our DFT code's and VASP's mean charges of an element differed by 0.01 e in the median, and by about 0.3 e at most, in perchlorates, where our DFT code's match a calculation with all the electrons."}, "notes": ["A Bader charge is not an oxidation state: in a salt it's usually smaller, and in an alloy it also counts how the atoms share the space.", "Our own script averages the atoms' charges, and gives any maximum of the density on a bond between two like atoms of a non-metal or metalloid to those atoms.", "Electrons between the atoms, as in an electride, count as an atom's unless the density has a maximum there.", "The values leave out spin–orbit coupling.", "The remaining notes are on the crystal's structure and ground state.", "r²SCAN puts grey tin, the reference for Sn, about 0.1 eV per atom too far below white tin, the metal (against the real difference in Mehl et al., arXiv:2010.07168). So a metal's formation energy can be about 0.1 eV too high for each Sn atom, as our fit to measured intermetallics also finds, with a wide scatter. That changes its energy above the hull only where elemental Sn is a competing phase."], "structure": {"cell": {"a": 8.46, "c": 3.331}, "sites": [["In", "2a", 0, 0, 0], ["Ga", "4g", 0.1468, 0.6468, 0], ["Sn", "4h", 0.3515, 0.8515, 0.5]], "relaxed_in": "r²SCAN", "starting_structure": "a calculated one from the Alexandria database"}, "values": {"mean_charges_e": {"In": 0.19, "Ga": -0.1, "Sn": 0.0}, "mean_basin_volumes_Å3": {"In": 26.8, "Ga": 20.3, "Sn": 25.9}}, "ground_state": {"method": "r²SCAN", "program": "our DFT code", "energy_above_hull_meV_per_atom": 172, "magnetic_order": "none"}, "run_times": {"this_property": ["Our DFT code, r²SCAN single point with Bader charges (10 atoms, 400 k-points): 44 s on 4 vCPUs (Intel Xeon)."]}}